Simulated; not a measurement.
{"material": "amorphous La₅₄Zr₄₆ oxide", "family": "amorphous high-κ oxides", "design": {"base": "Zr", "second": "La", "second_percent": 54, "third": null, "third_percent": 0, "fourth": null, "fourth_percent": 0, "nitrogen": 0}, "nominal_atomic_percent": {"La": 19.78, "O": 63.37, "Zr": 16.85}, "method": "One cell of this glass, which learned potentials quenched from the melt and DFT then relaxed. One cell's values scatter about the glass's. Springs kept the hot anions from pairing. So fast a quench leaves more disorder than a real glass has, and the composition may really crystallise or unmix. VASP then calculated the cells in r²SCAN+rVV10 at one k-point, without spin. A cell counts as relaxed if no force is over 0.15 eV/Å. A learned potential proposes how the ions follow a strain or a field, and directions in which it slides are pinned. That can leave one cell's modulus a fifth too high. The moduli are Voigt's averages, an upper bound. Neighbours are counted within 1.32 times the cation's usual distance to its three nearest anions, and their means are over the cations. The mean bond length averages each kind of bond's median. The formation energy is from the elements' crystals and molecules, whose runs had their own cutoff and k-meshes, with no correction. The electrons' responses are plain r²SCAN's. The spectrum is of independent electrons on a finer mesh, with the empty bands raised by HSE06's shift. Tauc's line is fitted where α is 30,000 to 200,000 per cm, and no gap is given where it ends well below the cells' lowest transitions. The index is at 633 nm, from ε∞ in a finite field, with that spectrum's dispersion.", "check_against_measurements": {"summary": "Against measurements on dense films and bulk glasses of oxides and oxynitrides, this method's mean error, and its root-mean-square error in a change, were: density 1% low and 5% (45 cases); Young's modulus 18% low and 21% (29 cases); index 1% high and 3% (34 cases); dielectric constant κ 3% low and 37% (76 cases); Tauc gap 13% low and 23% (31 cases, and 1 with no value). Over amorphous materials of all sorts, they were 1% high and 2% for 50 bond lengths, and 1% high and 13% for 53 coordination numbers. No formation energy or thermal conductivity was compared.", "properties": {"density": {"bar": "met", "least_change_taken_as_resolved": "12%"}, "Young's modulus": {"bar": "missed, with an error in a change of 21% (23% among films), against a bar of 11% and 64% for predicting no change", "least_change_taken_as_resolved": "26%"}, "refractive index": {"bar": "missed, with an error in a change of 4.1% among films, against a bar of 3.5% and 19% for predicting no change", "least_change_taken_as_resolved": "7%"}, "dielectric constant κ": {"bar": "missed, with an error in a change of 37% (45% among films), against a bar of 15% and 90% for predicting no change", "least_change_taken_as_resolved": "57%"}, "Tauc gap": {"bar": "missed, with an error in a change of 23%, against a bar of 9% and 39% for predicting no change", "least_change_taken_as_resolved": "26%"}, "mean bond length": {"bar": "missed, with an error in a change of 2.7% among films, against a bar of 2% and 22% for predicting no change", "least_change_taken_as_resolved": "4%"}, "mean coordination number": {"bar": "missed, with an error in a change of 13% (15% among films), against a bar of 10% and 69% for predicting no change", "least_change_taken_as_resolved": "17%"}}}, "known_limit": "In the comparison with measurements, five of nine films with much La or Zr had a calculated κ of 1.6 to 1.8 times the measured one, though two of LaLuO₃ had a third too little. So a rise in κ that comes from adding either may not be real.", "atoms_in_the_cell": {"La": 20, "O": 64, "Zr": 17}, "density_g_per_cm3": 5.836, "youngs_modulus_gpa": 107.488, "mean_coordination": 6.541, "mean_bond_length_angstrom": 2.326, "formation_energy_ev_per_atom": -3.732, "static_dielectric_constant": 25.001, "refractive_index": 2.09, "tauc_gap_ev": 5.292, "bulk_modulus_gpa": 96.195, "shear_modulus_gpa": 40.909, "electronic_dielectric_constant": 4.231, "hse06_gap_between_levels_at_gamma_ev": 5.219, "failures": [], "structure_from_the_learned_potential": {"cubic_cell_side_angstrom": 11.5, "positions_angstrom": {"La": [[9.195, 10.09, 3.856], [4.215, 1.161, 7.589], [1.55, 3.658, 5.446], [1.701, 3.106, 9.286], [6.808, 4.731, 2.062], [1.601, 4.331, 1.837], [7.912, 10.839, 7.756], [1.194, 10.43, 5.151], [8.192, 6.982, 10.262], [0.691, 6.589, 10.715], [10.087, 4.78, 7.842], [3.474, 7.068, 3.417], [6.817, 2.905, 9.535], [4.347, 6.472, 10.534], [7.531, 6.982, 4.993], [6.988, 2.242, 5.247], [9.715, 10.115, 11.323], [2.523, 7.329, 6.956], [9.864, 3.74, 0.004], [2.534, 9.929, 9.491]], "O": [[3.301, 11.012, 5.794], [5.96, 0.002, 6.263], [4.784, 0.315, 3.495], [10.626, 0.057, 1.426], [3.964, 10.411, 11.238], [7.464, 8.482, 7.089], [6.869, 9.42, 4.043], [2.078, 11.35, 1.841], [7.468, 4.59, 4.35], [2.231, 2.649, 3.485], [0.114, 3.071, 7.221], [1.632, 8.023, 4.767], [3.068, 3.261, 7.281], [4.864, 9.065, 8.929], [10.888, 8.332, 3.109], [6.308, 10.681, 1.053], [10.876, 0.211, 4.224], [8.47, 5.861, 0.766], [4.139, 4.024, 2.039], [11.161, 5.547, 1.095], [4.652, 8.441, 5.9], [10.175, 7.045, 8.929], [8.448, 8.748, 1.75], [8.625, 0.381, 5.698], [6.303, 6.603, 9.226], [9.6, 5.956, 5.834], [8.979, 3.231, 6.098], [0.534, 10.722, 10.613], [7.797, 2.078, 0.161], [8.37, 0.623, 2.838], [5.753, 4.372, 11.238], [11.303, 1.731, 10.28], [5.955, 3.008, 7.331], [1.138, 9.267, 7.564], [11.471, 4.602, 9.867], [2.026, 0.682, 8.753], [10.256, 8.823, 5.738], [9.573, 1.134, 8.126], [10.867, 2.736, 4.456], [0.28, 5.25, 4.076], [5.868, 8.122, 0.158], [4.406, 9.27, 2.784], [7.797, 9.48, 10.07], [2.467, 6.55, 1.555], [0.236, 0.286, 6.757], [4.414, 2.416, 9.685], [2.226, 2.272, 0.166], [4.054, 5.955, 8.069], [9.136, 3.393, 2.529], [4.725, 1.44, 1.169], [3.229, 5.485, 5.4], [10.446, 8.023, 11.473], [10.165, 10.072, 8.747], [8.564, 4.448, 9.623], [9.279, 6.298, 3.458], [4.656, 3.01, 5.058], [2.4, 7.627, 9.634], [11.457, 2.511, 1.452], [6.098, 5.982, 6.4], [0.356, 6.7, 6.819], [6.349, 2.549, 2.914], [6.02, 6.872, 2.907], [2.803, 4.693, 10.9], [6.224, 0.19, 9.279]], "Zr": [[11.216, 7.074, 4.742], [4.187, 2.369, 3.25], [5.05, 10.283, 4.978], [10.803, 8.441, 7.639], [6.415, 8.675, 2.046], [6.875, 1.129, 1.595], [4.629, 4.546, 6.659], [10.237, 1.612, 2.795], [5.757, 7.648, 7.62], [0.83, 0.834, 0.478], [4.117, 3.146, 0.009], [5.899, 10.029, 10.461], [10.261, 1.519, 6.12], [3.972, 10.976, 1.677], [9.923, 7.088, 1.739], [9.525, 4.391, 4.361], [11.374, 0.313, 8.783]]}}, "structure_relaxed_by_dft": {"cubic_cell_side_angstrom": 11.505, "positions_angstrom": {"La": [[9.212, 10.099, 3.842], [4.229, 1.163, 7.586], [1.545, 3.684, 5.465], [1.703, 3.093, 9.291], [6.795, 4.738, 2.065], [1.59, 4.345, 1.855], [7.927, 10.831, 7.751], [1.204, 10.437, 5.138], [8.176, 6.981, 10.255], [0.687, 6.588, 10.714], [10.08, 4.76, 7.858], [3.486, 7.08, 3.407], [6.796, 2.916, 9.557], [4.324, 6.493, 10.561], [7.536, 6.991, 5.006], [6.983, 2.229, 5.258], [9.727, 10.116, 11.328], [2.532, 7.368, 6.944], [9.868, 3.736, 0.002], [2.533, 9.929, 9.515]], "O": [[3.308, 11.008, 5.778], [5.972, 11.502, 6.263], [4.813, 0.319, 3.496], [10.62, 0.061, 1.425], [3.966, 10.404, 11.253], [7.486, 8.457, 7.141], [6.895, 9.41, 4.05], [2.086, 11.378, 1.862], [7.47, 4.594, 4.357], [2.216, 2.651, 3.512], [0.118, 3.07, 7.229], [1.636, 8.037, 4.745], [3.068, 3.285, 7.302], [4.864, 9.078, 8.934], [10.896, 8.337, 3.099], [6.311, 10.694, 1.054], [10.887, 0.227, 4.23], [8.471, 5.868, 0.772], [4.117, 4.022, 2.054], [11.166, 5.554, 1.099], [4.666, 8.437, 5.903], [10.15, 7.034, 8.913], [8.461, 8.76, 1.744], [8.635, 0.375, 5.697], [6.278, 6.585, 9.242], [9.615, 5.949, 5.841], [8.977, 3.222, 6.1], [0.539, 10.715, 10.621], [7.804, 2.077, 0.162], [8.375, 0.635, 2.846], [5.743, 4.373, 11.27], [11.318, 1.708, 10.278], [5.967, 3.017, 7.338], [1.119, 9.278, 7.571], [11.472, 4.597, 9.867], [2.046, 0.664, 8.752], [10.239, 8.818, 5.72], [9.586, 1.113, 8.125], [10.869, 2.75, 4.462], [0.316, 5.263, 4.049], [5.877, 8.13, 0.154], [4.421, 9.281, 2.801], [7.802, 9.493, 10.08], [2.513, 6.568, 1.515], [0.261, 0.3, 6.751], [4.411, 2.423, 9.705], [2.222, 2.272, 0.174], [4.051, 5.982, 8.057], [9.133, 3.401, 2.531], [4.72, 1.443, 1.176], [3.252, 5.499, 5.38], [10.456, 8.018, 11.47], [10.165, 10.061, 8.741], [8.56, 4.44, 9.63], [9.298, 6.316, 3.476], [4.637, 2.99, 5.083], [2.389, 7.63, 9.635], [11.464, 2.514, 1.447], [6.11, 5.982, 6.411], [0.361, 6.705, 6.812], [6.34, 2.556, 2.923], [6.026, 6.879, 2.906], [2.802, 4.69, 10.897], [6.229, 0.196, 9.263]], "Zr": [[11.23, 7.076, 4.728], [4.175, 2.364, 3.267], [5.064, 10.281, 4.975], [10.79, 8.424, 7.626], [6.426, 8.683, 2.042], [6.88, 1.134, 1.606], [4.626, 4.56, 6.657], [10.242, 1.626, 2.797], [5.756, 7.642, 7.633], [0.826, 0.829, 0.48], [4.102, 3.151, 0.022], [5.902, 10.054, 10.458], [10.268, 1.512, 6.116], [3.977, 10.985, 1.678], [9.92, 7.093, 1.73], [9.509, 4.395, 4.369], [11.386, 0.292, 8.772]]}}, "run_times": ["melt and quench on the learned potential PET-MAD-S 1.6 (with VASP's single points, to correct its pressure), 6 runs (101 atoms): 4,371 to 7,516 s each on 4 vCPUs (AMD EPYC, Intel Xeon).", "r²SCAN+rVV10 relaxation in VASP, 6 runs (101 atoms): 406 to 1,103 s each on 16 vCPUs (AMD EPYC, Intel Xeon).", "r²SCAN response to a field in VASP, 4 runs (101 atoms): 2,086 to 3,832 s each on 16 vCPUs (AMD EPYC, Intel Xeon).", "r²SCAN+rVV10 force constants in VASP, 4 runs (101 atoms): 1,072 to 1,584 s each on 16 vCPUs (AMD EPYC, Intel Xeon).", "r²SCAN+rVV10 elastic constants in VASP, 6 runs (101 atoms): 1,488 to 2,418 s each on 16 vCPUs (AMD EPYC).", "HSE06 levels in VASP, 4 runs (101 atoms): 471 to 1,048 s each on 16 vCPUs (AMD EPYC, Intel Xeon).", "r²SCAN optical spectrum in VASP, 4 runs (101 atoms): 873 to 1,551 s each on 16 vCPUs (AMD EPYC, Intel Xeon).", "r²SCAN response to a field in VASP (again, by damped steps, as the Born charges had missed their sum rule) (101 atoms): 4,192 s on 16 vCPUs (AMD EPYC)."]}